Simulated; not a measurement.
{"material": "amorphous Hf₀.₆La₀.₄O₁.₅₄N₀.₁₇ on 4H-SiC", "family": "amorphous insulators on GaN and silicon carbide", "design": {"channel": "4H-SiC", "host": "Hf", "guest": "La", "share": 0.4, "nitrogen": 0.1}, "what": "one cell of amorphous Hf₀.₆La₀.₄O₁.₅₄N₀.₁₇", "formula": "Hf21La14N6O54", "method": "Quenched from the melt with the learned potential PET-MAD, which also gave the vibrations, and relaxed with its cell in r²SCAN (our DFT code). The gap with vibrations is from one snapshot, so its difference from the gap at rest is noisy. A gap is at Γ. It passes over one filled level for every 20 anions, and up to as many empty ones that are spread over fewer than ten atoms. The optical permittivity is from r²SCAN in VASP.", "check_against_measurements": {"summary": "Barriers for holes were compared with 18 photoemission values from three groups, mostly of simple oxides on GaN. A change of insulator within one group's values was 0.63 eV off, against 1.03 eV for predicting no change, but among the metal oxides alone it was hardly better than predicting no change. Barriers for electrons failed the same check (1.6 eV off, no better than no change), and oxynitrides, the interface's own dipole and the other properties are unchecked.", "properties": {"barrier for holes": {"bar": "missed, with an error in a change of 0.63 eV, where 0.5 was allowed and predicting no change gives 1.03", "least_change_taken_as_resolved": "0.65 eV"}}, "failed": {"barrier for electrons": "an error in a change of 1.63 eV, against a bar of 0.50 and 1.60 for predicting no change"}}, "known_limit": "Against 12 measured cases on GaN and SiC, ten of this method's conduction edges were within about 0.8 eV, as often high as low. MgO's was about 3 eV too low, and that of an oxide of Al and Ti 1.5 eV too high. So a change in the barrier for electrons between insulators was no better than predicting none.", "caveats": ["By our own rule, a cell is partly crystallised if its cations' strongest Bragg peak is over half a perfect crystal's. Glassy ones have 0.15 to 0.4 of it, and some lie between.", "The hybrid's gaps of these glasses can miss those of real films by about 2 eV either way. Silica's is 9.9 eV against a measured 8.9 (Afanas'ev and Stesmans, 2000), and MgO's barriers on GaN are 2.3 eV for holes and 0.1 for electrons, against a measured 1.2 and 2.8 (Supardan and colleagues, 2019)."], "quench_ps": 13.8, "partly_crystallised": false, "density_g_cm3": 7.778, "optical_permittivity_zz": 4.364, "gap_ev": {"r2scan": 3.55, "hse06": 4.392, "dielectric_dependent_pbe0": 4.965, "dielectric_dependent_pbe0_with_vibrations": 4.776}, "cations": {"Hf": {"anions_around": 5.905, "median_bond_angstrom": 2.101}, "La": {"anions_around": 6.857, "median_bond_angstrom": 2.501}}, "largest_force_left_ev_angstrom": 0.055, "structure_from_learned_potential": {"lattice_angstrom": [[11.245, 0.0, 0.0], [0.0, 11.245, 0.0], [0.0, 0.0, 11.245]], "sites_fractional": [["Hf", 0.7015, 0.5097, 0.4274], ["O", 0.1086, 0.1233, 0.5554], ["Hf", 0.2025, 0.7819, 0.3298], ["Hf", 0.4597, 0.2663, 0.4374], ["O", 0.5432, 0.85, 0.6026], ["Hf", 0.1695, 0.2395, 0.4265], ["Hf", 0.1073, 0.1989, 0.9317], ["O", 0.5101, 0.2102, 0.27], ["O", 0.3955, 0.5106, 0.5869], ["O", 0.4136, 0.3134, 0.0883], ["O", 0.7581, 0.1978, 0.9478], ["O", 0.4172, 0.4351, 0.8307], ["O", 0.4825, 0.0072, 0.9044], ["Hf", 0.364, 0.584, 0.4289], ["O", 0.8196, 0.6308, 0.345], ["Hf", 0.3428, 0.1797, 0.1881], ["O", 0.5357, 0.6838, 0.8097], ["Hf", 0.294, 0.4558, 0.1821], ["O", 0.5852, 0.1829, 0.7686], ["N", 0.8847, 0.942, 0.9435], ["O", 0.4407, 0.5486, 0.1377], ["La", 0.0463, 0.5706, 0.9409], ["O", 0.0257, 0.1185, 0.0757], ["La", 0.7184, 0.7194, 0.945], ["Hf", 0.8522, 0.3409, 0.8893], ["La", 0.3675, 0.6189, 0.9312], ["O", 0.6892, 0.6762, 0.1609], ["La", 0.4325, 0.9501, 0.4574], ["N", 0.9145, 0.6797, 0.0834], ["N", 0.4751, 0.7851, 0.0558], ["O", 0.1936, 0.2946, 0.2205], ["La", 0.9965, 0.9716, 0.4247], ["O", 0.0964, 0.789, 0.9286], ["O", 0.1311, 0.3963, 0.4881], ["Hf", 0.5164, 0.6889, 0.2128], ["O", 0.7974, 0.8812, 0.4429], ["N", 0.8833, 0.9279, 0.2028], ["N", 0.7773, 0.4532, 0.0115], ["O", 0.3513, 0.984, 0.6611], ["La", 0.1542, 0.7631, 0.6748], ["O", 0.7029, 0.435, 0.2633], ["O", 0.0251, 0.1797, 0.3408], ["Hf", 0.8677, 0.5242, 0.6692], ["O", 0.6674, 0.0338, 0.0558], ["O", 0.0249, 0.776, 0.3619], ["Hf", 0.2345, 0.1132, 0.6743], ["O", 0.5501, 0.1273, 0.5061], ["O", 0.2268, 0.2526, 0.7971], ["La", 0.561, 0.5058, 0.7022], ["O", 0.3238, 0.804, 0.8248], ["O", 0.1382, 0.0339, 0.8193], ["O", 0.7114, 0.6066, 0.5869], ["Hf", 0.4809, 0.8628, 0.7686], ["O", 0.1575, 0.8438, 0.1577], ["O", 0.6585, 0.8807, 0.8207], ["O", 0.5476, 0.6054, 0.3836], ["O", 0.0008, 0.6218, 0.61], ["Hf", 0.668, 0.0577, 0.8655], ["O", 0.9752, 0.8981, 0.6494], ["La", 0.027, 0.5649, 0.4115], ["O", 0.8246, 0.6579, 0.7887], ["O", 0.3173, 0.1529, 0.3672], ["O", 0.3674, 0.4091, 0.3562], ["O", 0.3891, 0.7606, 0.3267], ["Hf", 0.8248, 0.5397, 0.1649], ["La", 0.4178, 0.2436, 0.8888], ["O", 0.2259, 0.5853, 0.2821], ["Hf", 0.9993, 0.2757, 0.1882], ["La", 0.2212, 0.4379, 0.673], ["O", 0.3791, 0.0069, 0.1687], ["Hf", 0.7817, 0.8039, 0.2856], ["O", 0.1972, 0.5949, 0.7947], ["Hf", 0.5297, 0.9398, 0.1152], ["Hf", 0.9951, 0.8336, 0.0718], ["O", 0.2178, 0.5046, 0.0329], ["O", 0.7512, 0.3822, 0.7408], ["Hf", 0.8489, 0.0588, 0.086], ["N", 0.2266, 0.6785, 0.4986], ["O", 0.851, 0.4366, 0.5074], ["O", 0.2134, 0.9308, 0.4202], ["O", 0.964, 0.1871, 0.8227], ["O", 0.6067, 0.8679, 0.2618], ["O", 0.264, 0.1438, 0.0144], ["La", 0.7568, 0.8124, 0.6316], ["O", 0.3179, 0.2449, 0.5725], ["O", 0.0178, 0.3376, 0.0037], ["O", 0.7864, 0.0507, 0.7195], ["La", 0.6442, 0.3023, 0.1293], ["La", 0.7105, 0.2143, 0.6044], ["Hf", 0.951, 0.0073, 0.7896], ["O", 0.8315, 0.2155, 0.1822], ["O", 0.9671, 0.4456, 0.2292], ["O", 0.5974, 0.3712, 0.5062], ["O", 0.9765, 0.4399, 0.7879], ["La", 0.261, 0.9215, 0.9863]]}, "structure_after_r2scan": {"lattice_angstrom": [[11.224, 0.198, -0.117], [0.198, 11.263, 0.031], [-0.117, 0.031, 11.221]], "sites_fractional": [["Hf", 0.7061, 0.506, 0.4268], ["O", 0.1118, 0.1246, 0.5548], ["Hf", 0.1997, 0.781, 0.3237], ["Hf", 0.4654, 0.2646, 0.4399], ["O", 0.5415, 0.8444, 0.6013], ["Hf", 0.1747, 0.237, 0.4263], ["Hf", 0.1059, 0.2017, 0.9265], ["O", 0.5132, 0.2126, 0.2723], ["O", 0.397, 0.5025, 0.5824], ["O", 0.4138, 0.3129, 0.0868], ["O", 0.7566, 0.2033, 0.9538], ["O", 0.4202, 0.4344, 0.8292], ["O", 0.4845, 0.0028, 0.9142], ["Hf", 0.3664, 0.582, 0.4249], ["O", 0.8205, 0.6309, 0.3464], ["Hf", 0.3464, 0.1803, 0.1889], ["O", 0.5315, 0.6801, 0.8064], ["Hf", 0.2947, 0.4561, 0.1806], ["O", 0.5886, 0.1767, 0.7764], ["N", 0.8524, 0.9517, 0.9513], ["O", 0.4399, 0.5496, 0.1416], ["La", 0.0394, 0.5637, 0.9353], ["O", 0.0223, 0.1178, 0.0714], ["La", 0.7141, 0.7098, 0.9438], ["Hf", 0.8478, 0.3391, 0.8908], ["La", 0.3688, 0.6177, 0.9316], ["O", 0.6913, 0.6787, 0.1606], ["La", 0.4345, 0.9479, 0.4508], ["N", 0.9156, 0.68, 0.0753], ["N", 0.4773, 0.7831, 0.0534], ["O", 0.1972, 0.2954, 0.221], ["La", 0.9966, 0.9745, 0.4278], ["O", 0.063, 0.8462, 0.9067], ["O", 0.1358, 0.3949, 0.4855], ["Hf", 0.518, 0.6907, 0.2123], ["O", 0.7967, 0.8845, 0.4461], ["N", 0.8796, 0.9284, 0.2068], ["N", 0.7755, 0.4607, 0.0075], ["O", 0.3532, 0.982, 0.6604], ["La", 0.1543, 0.7649, 0.6696], ["O", 0.7066, 0.4405, 0.2595], ["O", 0.034, 0.1747, 0.3361], ["Hf", 0.8723, 0.52, 0.6663], ["O", 0.6565, 0.0564, 0.0718], ["O", 0.0233, 0.7788, 0.3563], ["Hf", 0.2374, 0.1155, 0.675], ["O", 0.5551, 0.1219, 0.5081], ["O", 0.2246, 0.2585, 0.7961], ["La", 0.5638, 0.5037, 0.6991], ["O", 0.319, 0.8071, 0.8278], ["O", 0.1469, 0.0423, 0.8186], ["O", 0.7139, 0.6039, 0.5861], ["Hf", 0.4764, 0.8614, 0.7665], ["O", 0.1542, 0.8307, 0.1434], ["O", 0.6523, 0.8754, 0.8192], ["O", 0.5486, 0.6027, 0.3846], ["O", 0.0051, 0.6155, 0.611], ["Hf", 0.6768, 0.0475, 0.8752], ["O", 0.9784, 0.8997, 0.6517], ["La", 0.0296, 0.5657, 0.4096], ["O", 0.8316, 0.6547, 0.789], ["O", 0.3251, 0.1497, 0.3687], ["O", 0.3708, 0.4073, 0.3545], ["O", 0.3867, 0.7591, 0.3242], ["Hf", 0.8267, 0.5412, 0.1635], ["La", 0.419, 0.2418, 0.8887], ["O", 0.2245, 0.5854, 0.2808], ["Hf", 0.003, 0.2749, 0.1862], ["La", 0.2237, 0.4416, 0.6718], ["O", 0.3796, 0.0048, 0.1729], ["Hf", 0.7811, 0.8068, 0.2909], ["O", 0.1925, 0.601, 0.7992], ["Hf", 0.5274, 0.9421, 0.108], ["Hf", 0.9832, 0.8381, 0.0712], ["O", 0.2159, 0.5096, 0.0323], ["O", 0.7516, 0.3817, 0.7392], ["Hf", 0.8419, 0.0675, 0.0958], ["N", 0.228, 0.679, 0.4954], ["O", 0.8592, 0.4352, 0.5056], ["O", 0.2093, 0.9299, 0.4132], ["O", 0.958, 0.1766, 0.827], ["O", 0.6031, 0.8682, 0.2625], ["O", 0.2632, 0.1465, 0.0163], ["La", 0.7582, 0.8135, 0.6347], ["O", 0.3212, 0.243, 0.5739], ["O", 0.0176, 0.3401, 0.0038], ["O", 0.7894, 0.0359, 0.7261], ["La", 0.641, 0.3065, 0.1311], ["La", 0.7122, 0.2023, 0.6158], ["Hf", 0.9607, 0.9897, 0.8075], ["O", 0.8341, 0.2237, 0.1902], ["O", 0.9718, 0.4457, 0.2281], ["O", 0.6051, 0.3663, 0.5034], ["O", 0.9787, 0.4294, 0.7873], ["La", 0.2548, 0.9272, 0.9859]]}, "run_times": ["r²SCAN and HSE06 on the channel's crystal in our DFT code (8 atoms): 8 s on 16 vCPUs (Intel Xeon).", "melt, quench and vibrations of the glass with PET-MAD, 6 runs (95 atoms): 2,082 to 2,188 s each on 4 vCPUs (AMD EPYC).", "r²SCAN relaxation of the glass in our DFT code, 6 runs (95 atoms): 188 to 1,425 s each on 16 vCPUs (AMD EPYC, Intel Xeon).", "levels of the glass in our DFT code, once with HSE06 and twice with dielectric-dependent PBE0, 6 runs (95 atoms): 432 to 1,003 s each on 16 vCPUs (AMD EPYC, Intel Xeon).", "melt and quench of the insulator on the channel with PET-MAD, 10 runs (269 atoms): 1,125 to 1,647 s each on 16 vCPUs (AMD EPYC).", "r²SCAN relaxation of the stack in our DFT code, 10 runs (365 atoms): 278 to 501 s each on 16 vCPUs (Intel Xeon)."]}